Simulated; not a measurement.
{"defect": "a dangling bond on Ge, backed by three O", "passivant": "H", "place": "5.1 Å into the amorphous GeO₂ from interface 1, Ge(001) under nitrided GeO₂", "stack": "nitrided GeO₂ on Ge(001)", "series": ["one dangling bond's passivants (at H110, a dangling bond on Ge, backed by three O) in a stack of nitrided GeO₂ on Ge(001), by the passivant", "H on the dangling bonds in a stack of nitrided GeO₂ on Ge(001)"], "model": "The clean cell has 193 atoms and is 11.4 × 11.4 Å in the plane. It repeats 17 Å of Ge and 11 Å of amorphous GeO₂, with no vacuum. In the plane the Ge has r²SCAN's lattice constant (a = 5.677 Å). The film is one small, fully bonded network of about 3.6 g/cm³, which stands in for the glass. It has five N atoms near interface 1 and three near interface 2, but its band edges and permittivity are taken as the pure oxide's. The channel's atoms with one, two and three bonds to O or N number 1, 7 and 0 at interface 1, and 4, 3 and 1 at interface 2. The cell is one of 48 networks that were annealed by switching bonds under a model of springs, with four H atoms on chosen sorts of site. The learned potential PET-MAD relaxed the lowest, and r²SCAN chose among eight for a low energy, a clean gap, a small field in the channel and a usual density. The cell was aged until 47 anneals and pushes with PET-MAD proposed nothing that r²SCAN put 0.01 eV lower. r²SCAN then relaxed its atoms and its period. A real interface has many local structures, and this is only one.", "method": "Plane-wave PAW DFT in our DFT code, with waves that fade out about a cutoff of 510 eV and end at 561, the one k-point (¼, ¼, ¼) and 0.01 eV of Gaussian smearing. The meta-GGA r²SCAN and the screened hybrid HSE06 each relaxed all the atoms, at a fixed lattice. The learned potential PET-MAD, which knows no charge, relaxed 11 starts of the bare defect and 13 with the passivant, and proposed their forms. Rough neutral single points, and then the relaxed states' orbitals, suggested which charges could be stable with the Fermi level between about -1.6 and 1.8 eV on HSE06's scale below. No charge past ±4 was tried, nor past ±2 in a cell that differs from the clean one only by an O atom or an added H. r²SCAN relaxed the likeliest forms, and any that were built by rule, with the charge +1, 0 or −1 when bare and 0 with the passivant. In each charge that the passivated one held, it also relaxed any new form among the lowest two that another learned potential found from those forms and 32 or more distortions. HSE06 relaxed the lowest of them, and further starts. Each charge's lowest state was then solved again with a free spin and a search for lower electronic states. A charge counts only if it stays at the defect, and its periodic images are removed by this study's own solution of Komsa and Pasquarello's model for layered dielectrics. The single points are only of the charges that HSE06 holds. So small a cell can't show a shallow level. A layer's band edges are calculated apart, in the same functional on a k-mesh, and lined up by the potential at its inner atoms. They are the bulk material's, and lack a thin layer's confinement, though a monolayer's are those of the lone sheet. A crystal's have r²SCAN's shift from spin–orbit coupling, which nothing else has, and a glass's lie in the tails of its bands. No energy has vibrations or temperature.", "known_errors": "Against 10 measured activation energies of H₂'s reaction with dangling bonds and of the H's loss, with zero-point terms, HSE06 was 0.35 eV off on average (16% of their size). That missed our marks, but beat predicting no change between like cases. The others' mean misses were: HISS 0.36 eV (17%), r²SCAN 0.39 eV (18%). At the Si and Ge of a channel, its barriers counted from H₂ in the gas were on average 0.33 eV too low (21%), and its energies to free an H atom 0.48 eV too high (18%). Some of the measured barriers count from H₂ dissolved in the oxide, which could move that first error by 0.1 eV (6%) either way. Those are all in Si, SiGe, SiC or SiO₂, and no other material's, passivant's or step's energy was checked. r²SCAN's anharmonic X–H stretches were on average 2.6% from 12 measured ones, some of them on free surfaces. That failed our check, as it did no better between like cases than predicting no change. Against 10 measured levels of dangling bonds at Si and SiC under SiO₂, HSE06 was 0.58 eV off on average (28% of the gap). That failed our check, as it did no better between like cases than predicting no change. On Si its +1/0 levels were on average 0.31 eV too low (28%), and its 0/−1 levels 0.13 eV too high (12%). On SiC those of a C adatom over a second-layer C, which may not be the measured centre, were 2.01 eV too high (62%). Against 46 measured levels of main-group defects in bulk crystals, placed in the middle of such stacks' channels, HSE06 gave a value for 43, and was 0.13 eV off on average (7% of the gap). That missed our marks, but beat predicting no change between like cases. Against 24 measured levels of transition metals placed likewise, HSE06 was 0.18 eV off on average (13% of the gap). That passed our check. Against 9 measured levels in insulators, which are less surely assigned, HSE06 gave a value for 7, and was 0.54 eV off on average (8% of the insulator's calculated gap), mostly too low. That missed our marks, but beat predicting no change between like cases. Against 36 measured valence offsets at insulators, HSE06 was 0.73 eV off on average (36% of their size), mostly too low. That missed our marks, but beat predicting no change between like cases. HSE06's isotropic hyperfine couplings were a median of 22% from 9 measured ones. That missed our marks, but beat predicting no change between like cases. A 4×4 k-mesh moved r²SCAN's formation energies of seven defects by up to 0.03 eV (about 1%) in a stack on Si that is 12 Å wide, and a Si vacancy's by 0.18 eV (about 5%) in one of 11 Å. The search for forms had one round unless the method says two, and it can miss a lower one, above all in a glass. After one round, a harder search put some charge over 0.1 eV lower in r²SCAN in 18 of 70 random defects, by 0.55 eV on average (19% of those formation energies) and up to 1.3. After two, a third round did so in 8 of 50 others, by 0.47 eV on average (23% of those formation energies) and up to 1.0. A state with fewer than two unpaired electrons had our DFT code's light search for lower electronic states, and its standard one lowered none of 180 such states. In 139 defects, VASP's r²SCAN levels on the same structures differed by 0.02 eV on average (0.8% of the first layer's HSE06 gap). In 73 cases drawn at random, a wider search from another seed found a passivated form over 0.1 eV lower in r²SCAN for 21, by up to 3.44 eV (74% of its binding energy). In 69 cases, VASP's r²SCAN binding energy on the same structures differed by 0.03 eV on average (0.5%).", "notes": ["The passivated site is the clean stack's own, which was built round this H.", "In each charge the search preferred forms in which the passivant stays as a cap on that atom. One with other bonds can be lower.", "The lone interstitial: In HSE06's charge +1 it brings the new bonds Ge120–O165 and O175–H194. In HSE06's charge −1 it brings the new bond O175–H194.", "Where a charge has rebonded, that goes into its binding and reaction energies too.", "Bare: In HSE06's charge +1 every held start rebonded, so that the defect left the site at which it was made, or spread into the glass. A level to a charge that stayed includes that rearrangement, which needn't be undone when the carrier returns.", "Bare: The defect may have further levels in its own layer's wider gap, since a charge whose orbital lies in the bands of Ge can't be kept on it here.", "With the passivant: No other charge was run, as no form had an orbital at the defect that could take one in that range. This cell can't show a shallow level.", "With the passivant: The defect may have further levels in its own layer's wider gap, since a charge whose orbital lies in the bands of Ge can't be kept on it here."], "conventions": "Edges, levels and orbitals count from each functional's own valence edge of Ge, where that layer comes nearest to the bare defect, though a lone interstitial inside that layer counts from the edge at its own place. A built-in field makes that edge vary with depth, which moves any energy that changes the charge. A binding energy is what it takes to remove the passivant, and a reaction energy is negative where passivation gives energy off. An energy at an edge or at mid-gap has the Fermi level there in Ge, and each defect in its lowest held charge. Atoms keep their numbers in the clean stack, added ones follow those, and z runs across the layers. Each near atom is at its periodic image nearest the defect, so a bond may cross the cell's edge. An IAO charge is an atom's charge in our DFT code's intrinsic atomic orbitals.", "band_edges_eV": {"HSE06": {"Ge": {"valence": 0.0, "conduction": 0.67}, "amorphous GeO₂": {"valence": -3.43, "conduction": 1.76}}, "HISS": {"Ge": {"valence": 0.0, "conduction": 0.93}, "amorphous GeO₂": {"valence": -3.93, "conduction": 2.35}}, "TASK": {"Ge": {"valence": 0.0, "conduction": 0.73}, "amorphous GeO₂": {"valence": -3.02, "conduction": 2.21}}, "r²SCAN": {"Ge": {"valence": 0.0, "conduction": 0.26}, "amorphous GeO₂": {"valence": -2.74, "conduction": 1.2}}, "G₀W₀ from HSE06, in the bulk crystal, on HSE06's scale, with no like correction to the defect's levels": {"known_error": "G₀W₀'s edges aren't shown to be better than the hybrids'.", "Ge": {"valence": -0.51, "conduction": 0.27}}}, "binding_energy_eV": {"against a free H atom": {"with both in charge 0": {"HSE06": 3.58, "HISS": 3.72, "r²SCAN": 3.58}, "at the valence edge": {"HSE06": 3.2, "HISS": 3.3, "r²SCAN": 3.45}, "at mid-gap": {"HSE06": 3.53, "HISS": 3.72, "r²SCAN": 3.58}, "at the conduction edge": {"HSE06": 3.34, "HISS": 3.49, "r²SCAN": 3.47}}, "against interstitial H, as found at one place 5.1 Å into the amorphous GeO₂": {"at the valence edge, where HSE06 gives that the charge +1": {"HSE06": 0.88, "r²SCAN": 1.26}, "at mid-gap, where HSE06 gives that the charge −1": {"HSE06": 1.55, "r²SCAN": 1.45}, "at the conduction edge, where HSE06 gives that the charge −1": {"HSE06": 1.02, "r²SCAN": 1.21}}}, "reaction_energy_at_mid-gap_eV": {"exchanging atoms with H₂ molecules": {"HSE06": -1.27, "HISS": -1.45, "r²SCAN": -1.24}}, "effect on the gap of Ge": {"bare, it has a deep level in the gap, with a charge that has rebonded; with the passivant, it is neutral across the gap": ["HSE06", "HISS", "r²SCAN"]}, "lowest_held_charges_as_the_Fermi_level_rises_through_that_gap": {"bare": {"HSE06": ["+1", "0", "−1"], "HISS": ["+1", "0", "−1"], "TASK": ["0", "−1"], "r²SCAN": ["+1", "0", "−1"]}, "passivated": {"HSE06": ["0"], "HISS": ["0"], "r²SCAN": ["0"]}}, "charge_transition_levels_eV": {"bare": {"+1/0": {"HSE06": 0.38, "HISS": 0.42, "TASK": -0.07, "r²SCAN": 0.14}, "0/−1": {"HSE06": 0.42, "HISS": 0.71, "TASK": 0.28, "r²SCAN": 0.15}}, "passivated": "No deep level was found."}, "agreement_of_the_functionals": {"spread_of_the_binding_energy_at_mid-gap": "0.19 eV, or 5% of HSE06's binding energy", "all_give_the_reaction_with_the_elements_one_sign": true, "all_give_one_effect_on_the_gap": true}, "bare_at_mid-gap_in_HSE06": [{"charge": "+1", "net_spin_moment_mu_B": 0, "atoms": [{"atom": "Ge109", "bonds_angstrom": {"O158": 1.722, "O155": 1.739, "O162": 1.767, "O143": 1.768}, "bond_angles_degrees": [100.0, 106.6, 108.2, 110.3, 114.9, 115.3], "iao_charge": 1.66, "iao_charge_in_the_clean_stack": 1.38}, {"atom": "Ge116", "bonds_angstrom": {"O143": 1.737, "N102": 1.849, "N101": 1.872, "O146": 1.911}, "bond_angles_degrees": [92.5, 102.7, 104.0, 105.7, 112.2, 134.9], "iao_charge": 1.43, "iao_charge_in_the_clean_stack": 1.47}, {"atom": "O162", "bonds_angstrom": {"Ge109": 1.767, "Ge126": 1.782}, "bond_angles_degrees": [151.0], "iao_charge": -0.84, "iao_charge_in_the_clean_stack": -0.81}], "new_bonds_angstrom": {"Ge109–O162": 1.77, "Ge116–O146": 1.91}, "broken_bonds_angstrom": {"Ge116–O162": 2.75}, "largest_move_of_a_host_atom_angstrom": {"within 5 Å": 1.52, "beyond": 1.25}, "included_correction_for_periodic_images_eV": 0.02}], "passivated_in_HSE06": [{"charge": "0", "net_spin_moment_mu_B": 0, "atoms": [{"atom": "Ge109", "bonds_angstrom": {"H110": 1.509, "O143": 1.738, "O158": 1.757, "O155": 1.765}, "bond_angles_degrees": [101.6, 106.1, 109.8, 110.5, 111.6, 116.7], "iao_charge": 1.38, "iao_charge_in_the_clean_stack": 1.38}, {"atom": "H110", "bonds_angstrom": {"Ge109": 1.509}, "iao_charge": -0.09, "iao_charge_in_the_clean_stack": -0.09}], "distances_across_the_defect_angstrom": {"Ge109–H110": 1.51}, "largest_move_of_a_host_atom_angstrom": {"within 5 Å": 0.0, "beyond": 0.0}, "included_correction_for_periodic_images_eV": 0.0, "near_atoms_angstrom": {"Ge109": [0.69, -0.02, -0.3], "H110": [-0.69, 0.02, 0.3], "O143": [0.61, 0.11, -2.03], "O155": [1.72, 1.26, 0.35], "O158": [1.59, -1.52, -0.1], "O164": [-0.9, -2.67, 0.33], "O144": [0.35, 1.31, 2.78], "Ge121": [0.82, -2.98, 0.4], "O192": [-1.24, 2.22, -1.83], "Ge136": [1.98, 1.37, 2.07], "O142": [-2.49, -0.3, -2.41], "Ge127": [-2.72, 1.36, -2.08], "Ge116": [1.8, 0.62, -3.18], "Ge130": [-2.14, -2.67, 1.55], "O188": [2.8, -0.12, 2.54], "O151": [-1.71, -1.82, 3.03], "O156": [-3.73, 1.44, -0.68], "O190": [-3.56, -1.9, 0.88], "O162": [3.41, 0.2, -2.63]}}], "hydrogen's_vibrations_in_r²SCAN": {"charge": "0", "stretches_with_only_that_bond's_atoms_moving_per_cm": [{"bond": "Ge109–H110", "length_angstrom": 1.508, "with_H": {"harmonic": 2228, "anharmonic_fundamental": 2162}, "with_D": {"harmonic": 1587, "anharmonic_fundamental": 1553}}], "harmonic_modes_of_its_H_with_all_other_atoms_held_per_cm": [691, 720, 2215], "their_zero_point_energy_eV": {"H": 0.225, "D": 0.159}}, "run_times": ["r²SCAN relaxation in our DFT code, 44 runs (192 to 194 atoms): 83 to 1,796 s each on 16 vCPUs (AMD EPYC, AMD EPYC 9755, AMD EPYC 9R45, Intel Xeon, Intel Xeon 6975P-C).", "search of the defect's forms with the learned potential PET-MAD, 4 runs (192 to 194 atoms): 134 to 406 s each on 16 vCPUs (AMD EPYC, Intel Xeon).", "r²SCAN single point with a search for lower states in our DFT code, 10 runs (192 to 194 atoms): 179 to 800 s each on 16 vCPUs (AMD EPYC, Intel Xeon).", "r²SCAN rough single points on the proposed forms in our DFT code, 10 runs (192 to 194 atoms): 83 to 235 s each on 16 vCPUs (AMD EPYC, Intel Xeon).", "HSE06 relaxation in our DFT code, 10 runs (192 to 194 atoms): 240 to 2,107 s each on 32 vCPUs (AMD EPYC, Intel Xeon).", "HSE06 single point with a search for lower states in our DFT code, 4 runs (192 to 193 atoms): 41 to 82 s each on one H100.", "HISS single point with a search for lower states in our DFT code, 4 runs (192 to 193 atoms): 56 to 98 s each on one H100.", "TASK single point with a search for lower states in our DFT code, 4 runs (192 to 193 atoms): 161 to 617 s each on 16 vCPUs (AMD EPYC, AMD EPYC 9755, AMD EPYC 9R45, Intel Xeon 6975P-C).", "r²SCAN relaxation in our DFT code (193 atoms): 16 s on one H100.", "relaxations with a learned potential, and not DFT, 7 runs (193 to 194 atoms): 7 to 13 s each on one shared H100.", "HSE06 single point with a search for lower states in our DFT code, 4 runs (193 to 194 atoms): 737 to 4,660 s each on 32 vCPUs (AMD EPYC, Intel Xeon).", "HISS single point with a search for lower states in our DFT code (193 atoms): 1,637 s on 32 vCPUs (Intel Xeon).", "r²SCAN displacements of hydrogen in our DFT code (193 atoms): 1,083 s on 16 vCPUs (Intel Xeon)."]}